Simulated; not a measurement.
{"subject": "A step of wet etching: the Ge–Ge bond of GeH(GeH₃)(OH)–GeH₃, attacked in water by water, helped by NH₃, with 3 further water molecules", "context": "The cluster is a free molecule that stands for one site of germanium, with no lattice to hold it. The etchant is met in ammonia and the SC-1 clean. Clusters and etchants are crossed systematically, so this needn't be a workable etch, and one step's rate isn't a film's etch rate.", "cluster_smiles": "[OH][GeH:1]([GeH3])[GeH3:2]", "etchant_smiles": "[OH2:3].N", "numbered_atoms": "1 is the centre, 2 leaves it, and 3 or an atom like it attacks. Protons on N, O, S and halogens are free to move, so the names are of the starting forms.", "total_charge": 0, "method": {"search": "A learned potential (OrbMol-v2), with a correction for the solvent that we fitted to DFT, searched at random for the complexes, intermediates and saddles, with protons passing directly or by way of the other molecules. It kept only paths on which the named etchant breaks the named bond, though a water may bind the centre too, and which leave the cluster's other bonds whole. So an attack by another of the molecules, on another bond or on a capping group may be faster. Most of that search ran on a quicker network that we taught to copy the potential, which then refined the lowest. All structures are closed shells, so no path by way of radicals, or of the solid's own electrons and holes, was searched.", "structures_and_vibrations": "B3LYP-D4 in PySCF, in a C-PCM continuum of water with SMD's radii (but at least 2 Å for metals), then converged the lowest candidates, followed each saddle downhill to both its ends by relaxations in short steps, and gave the vibrations, by differences of its forces. Its basis is def2-SVP on H to F, and def2-TZVP on heavier atoms without the main groups' f functions, with diffuse functions on N, chalcogens and halogens. Every structure, vibration and energy here is from DFT or beyond. ", "energies": "Final energies are single points by PySCF, in the def2-TZVPD basis with density fitting, in SMD's continuum of water at 25 °C, with SMD18's radii for Br and I and at least 2 Å for each metal. Elements past Kr have def2's scalar-relativistic core potentials, and there is no other relativity, no spin–orbit coupling and no counterpoise correction. The second continuum is C-PCM, with 1.2 times the van der Waals radii (1.32 Å for H, and at least 2.4 Å for metals) and no surface tensions. The values in a vacuum are on the same structures. There most ions with two or more negative charges don't bind their last electrons, which only the basis holds in. CCSD(T) is a composite estimate of its basis limit in a vacuum, with ωB97M-V's solvation energy added: Hartree–Fock in quadruple zeta, MP2's correlation extrapolated from triple and quadruple zeta (both by PySCF), and Psi4's DLPNO-CCSD(T) less its local MP2 in triple zeta, with its normal cut-offs, but for a tight one on pairs and looser ones on triples. The bases are jun-cc-pV(n+d)Z for H, B to F and Al to Cl, cc-pwCVnZ for the d block, and aug-cc-pwCVnZ less its highest diffuse shell for the heavier p block, with core potentials from Cu on. The d block's outer cores and the heavier p block's d shells are correlated, and other cores are frozen. On 14 small reactions of ours, the local approximation was 0.014 eV (0.6% of their mean size) from canonical CCSD(T) on average, and at most 0.04 eV (3%), and bound every complex a little too weakly.", "charges_and_bond_orders": "Charges, Wiberg's bond orders (both in intrinsic atomic orbitals) and frontier levels are ωB97M-V's in SMD. Atoms are numbered by their lines in that point's own structure, and angles are in degrees.", "free_energies": "A free energy adds to each method's energy the zero-point and thermal terms of a rigid rotor and harmonic oscillator, with Grimme's free-rotor entropy for soft modes, at 1 mol/L. Each state is the lowest arrangement that was found for it, with no symmetry number or entropy of conformers, so values are for one bond. Changes of conformer and of hydrogen bonds, the moves of protons away from an intermediate's centre or within the reactants' and products' complexes, and a metal's uptake of water are all taken to be fast.", "barriers_and_rates": "The barrier is the largest rise in free energy along the path, from the separate reactants, their complex, or any intermediate that is reached before that rise's top. B3LYP-D4, with estimated thermal terms, judges which minima off the path are so reached. But where such a minimum seemed deep enough to raise the barrier, and its way in lay within about 30 kJ/mol of that top, ωB97M-V at 25 °C settles it for all methods. Every method's barrier is along the path that is lowest by ωB97M-V, which needn't be its own lowest. Rates are Eyring's, with no tunnelling or recrossing. The continuum is that of pure water at 25 °C at every temperature, which is a rough stand-in for a hot or concentrated bath, and its own entropy is counted in the energy. Bringing molecules together costs a gas's entropy here, so a barrier from the separate reactants probably grows too fast with temperature, by roughly 15 kJ/mol in 100 K, and these rates give no reliable activation energy."}, "known_errors": "These calculations missed their check against measurements, in every method. On 31 measured rates of molecules in water, ωB97M-V's barriers are 13 kJ/mol (17%) off on average, which is over a hundredfold in rate. It orders 49 of 53 clearly different pairs of molecules' rates rightly, but its differences are about as far off as the measured ones are large. Against 19 etch rates of Si, Ge and their compounds, each taken as one site's barrier, it's 27 kJ/mol (30%) off, and orders only 16 of 21 clear pairs rightly, so it doesn't predict selectivities. Its 22 activation energies are 30 kJ/mol (51%) too low on average. No molecule tested an oxidation, fluoride's attack on Si, or any bond of Si or Ge but Si–O, and nothing tested HfO₂, ZrO₂, a low-k film or any III–V compound but AlN. For bonds of Ge, ωB97M-V rightly makes SiGe slower than Si in TMAH, but with a barrier 40 kJ/mol (46%) too high. That of Ge in H₂O₂ is 57 (83%) too high, which wrongly makes it slower than Si there, though it really etches far faster. Water's own path also runs in such a bath, so a barrier above water's doesn't mean that this etchant slows the step. In our own tests, three new searches in place of the one, with an earlier and less thorough way of following them up, moved 102 barriers by 4 kJ/mol (6%) on average, 13 of them by over 10, and by at most 26. Converging and vibrating the structures again in a triple-zeta basis on every atom moved 21 smaller cases' barriers by 1.2 kJ/mol (1.4%) on average, and by at most 4. The forces leave out the grid's response. Adding it, on a finer grid, moved 34 structures' free energies by 0.3 kJ/mol on average (0.4% of a typical barrier), and by at most 3.", "separate_reactants": {"about": "The zero of every level is the cluster alone at 1 mol/L, and the etchant together with its waters at 1 mol/L, each in the continuum.", "cluster": {"centre": "Ge2", "centre's_charge": 0.59, "centre's_neighbours": [{"atoms": "Ge2–Ge4", "group": "GeH₃, which leaves", "length_ang": 2.443, "bond_order": 0.96, "charge": 0.25}, {"atoms": "Ge2–O1", "group": "OH", "length_ang": 1.845, "bond_order": 0.73, "charge": -0.89, "hydrogen_bonds_accepted": 0, "angle_from_the_leaving_atom": 108}, {"atoms": "Ge2–Ge3", "group": "GeH₃", "length_ang": 2.444, "bond_order": 0.96, "charge": 0.25, "angle_from_the_leaving_atom": 114}, {"atoms": "Ge2–H6", "group": "H", "length_ang": 1.544, "bond_order": 0.95, "charge": -0.09, "angle_from_the_leaving_atom": 112}], "highest_filled_eV": -9.004, "lowest_empty_eV": 1.026}, "etchant_with_its_waters": {"molecules": "NH₃ + 4 H₂O", "highest_filled_eV": -10.638, "imaginary_modes_counted_as_real_per_cm": ["34i"]}}, "mechanism": "associative: the centre takes a new group, and the bond breaks afterwards", "lowest_path_found": [{"point": "the reactants' complex", "molecules": "Ge₃H₈O + NH₃ + 4 H₂O", "free_energy_at_25_C_kJ_per_mol": {"ωB97M-V": 19.7, "PBE0-D3(BJ)": 15.4, "r²SCAN-D4": 16.5, "LC-ωPBE-D3(BJ)": 17.2, "ωB97M-V in C-PCM": 25.3}, "energy_without_thermal_terms_by_ωB97M-V_kJ_per_mol": -38.2, "centre": "Ge2", "centre's_charge": 0.55, "centre's_neighbours": [{"atoms": "Ge2–Ge4", "group": "GeH₃, which leaves", "length_ang": 2.442, "bond_order": 0.96, "charge": 0.26}, {"atoms": "Ge2–O1", "group": "OH", "length_ang": 1.841, "bond_order": 0.73, "charge": -0.83, "hydrogen_bonds_accepted": 2, "angle_from_the_leaving_atom": 108}, {"atoms": "Ge2–Ge3", "group": "GeH₃", "length_ang": 2.437, "bond_order": 0.98, "charge": 0.27, "angle_from_the_leaving_atom": 116}, {"atoms": "Ge2–H11", "group": "H", "length_ang": 1.55, "bond_order": 0.93, "charge": -0.1, "angle_from_the_leaving_atom": 111}]}, {"point": "saddle 1", "what": "Between the two ends of its descents, Ge2–O5 forms and H19 moves from O5 to N6.", "unstable_mode_per_cm": "821i", "that_mode_mostly_changes": ["O5–H19", "N6–H19"], "free_energy_at_25_C_kJ_per_mol": {"ωB97M-V": 53.6, "PBE0-D3(BJ)": 49.5, "r²SCAN-D4": 42.7, "LC-ωPBE-D3(BJ)": 49.8, "ωB97M-V in C-PCM": 53.4}, "energy_without_thermal_terms_by_ωB97M-V_kJ_per_mol": 1.5, "note": "By ωB97M-V, with the thermal terms, it lies under a neighbouring minimum, and so is no barrier from that side.", "centre": "Ge2", "centre's_charge": 0.55, "centre's_neighbours": [{"atoms": "Ge2–Ge4", "group": "GeH₃, which leaves", "length_ang": 2.438, "bond_order": 0.96, "charge": 0.25}, {"atoms": "Ge2–O1", "group": "OH", "length_ang": 2.002, "bond_order": 0.48, "charge": -0.85, "hydrogen_bonds_accepted": 2, "angle_from_the_leaving_atom": 96}, {"atoms": "Ge2–Ge3", "group": "GeH₃", "length_ang": 2.433, "bond_order": 0.96, "charge": 0.26, "angle_from_the_leaving_atom": 119}, {"atoms": "Ge2–O5", "group": "OH", "length_ang": 2.236, "bond_order": 0.3, "charge": -0.87, "hydrogen_bonds_accepted": 1, "angle_from_the_leaving_atom": 88}, {"atoms": "Ge2–H11", "group": "H", "length_ang": 1.537, "bond_order": 0.93, "charge": -0.1, "angle_from_the_leaving_atom": 121}], "other_changing_bonds": [{"atoms": "O5–H19", "length_ang": 1.28, "bond_order": 0.37}, {"atoms": "N6–H19", "length_ang": 1.232, "bond_order": 0.5}]}, {"point": "intermediate 1", "what": "an adduct", "molecules": "Ge₃H₉O₂⁻ + NH₄⁺ + 3 H₂O", "free_energy_at_25_C_kJ_per_mol": {"ωB97M-V": 59.4, "PBE0-D3(BJ)": 56.5, "r²SCAN-D4": 50.2, "LC-ωPBE-D3(BJ)": 57.1, "ωB97M-V in C-PCM": 59.0}, "energy_without_thermal_terms_by_ωB97M-V_kJ_per_mol": -4.5, "centre": "Ge2", "centre's_charge": 0.57, "centre's_neighbours": [{"atoms": "Ge2–Ge4", "group": "GeH₃, which leaves", "length_ang": 2.441, "bond_order": 0.95, "charge": 0.23}, {"atoms": "Ge2–O1", "group": "OH", "length_ang": 2.101, "bond_order": 0.39, "charge": -0.86, "hydrogen_bonds_accepted": 2, "angle_from_the_leaving_atom": 92}, {"atoms": "Ge2–Ge3", "group": "GeH₃", "length_ang": 2.437, "bond_order": 0.96, "charge": 0.25, "angle_from_the_leaving_atom": 119}, {"atoms": "Ge2–O5", "group": "OH", "length_ang": 2.056, "bond_order": 0.43, "charge": -0.92, "hydrogen_bonds_accepted": 1, "angle_from_the_leaving_atom": 92}, {"atoms": "Ge2–H11", "group": "H", "length_ang": 1.539, "bond_order": 0.93, "charge": -0.1, "angle_from_the_leaving_atom": 121}]}, {"point": "saddle 2", "what": "Between the two ends of its descents, Ge2–Ge4 breaks.", "unstable_mode_per_cm": "53i", "that_mode_mostly_changes": ["Ge2–Ge4"], "free_energy_at_25_C_kJ_per_mol": {"ωB97M-V": 104.4, "PBE0-D3(BJ)": 101.5, "r²SCAN-D4": 97.9, "LC-ωPBE-D3(BJ)": 115.6, "ωB97M-V in C-PCM": 101.2}, "energy_without_thermal_terms_by_ωB97M-V_kJ_per_mol": 39.4, "centre": "Ge2", "centre's_charge": 0.93, "centre's_neighbours": [{"atoms": "Ge2–Ge4", "group": "GeH₃, which leaves", "length_ang": 3.185, "bond_order": 0.26, "charge": -0.33}, {"atoms": "Ge2–O1", "group": "OH", "length_ang": 1.859, "bond_order": 0.65, "charge": -0.8, "hydrogen_bonds_accepted": 2, "angle_from_the_leaving_atom": 81}, {"atoms": "Ge2–Ge3", "group": "GeH₃", "length_ang": 2.427, "bond_order": 0.95, "charge": 0.27, "angle_from_the_leaving_atom": 82}, {"atoms": "Ge2–O5", "group": "OH", "length_ang": 1.864, "bond_order": 0.66, "charge": -0.88, "hydrogen_bonds_accepted": 1, "angle_from_the_leaving_atom": 176}, {"atoms": "Ge2–H11", "group": "H", "length_ang": 1.537, "bond_order": 0.9, "charge": -0.09, "angle_from_the_leaving_atom": 79}]}, {"point": "intermediate 2", "what": "an intermediate with the bond broken and a new group on the centre", "molecules": "Ge₂H₆O₂ + GeH₃⁻ + NH₄⁺ + 3 H₂O", "free_energy_at_25_C_kJ_per_mol": {"ωB97M-V": 84.7, "PBE0-D3(BJ)": 82.3, "r²SCAN-D4": 78.2, "LC-ωPBE-D3(BJ)": 98.1, "ωB97M-V in C-PCM": 86.9}, "energy_without_thermal_terms_by_ωB97M-V_kJ_per_mol": 18.8, "centre": "Ge2", "centre's_charge": 1.02, "centre's_neighbours": [{"atoms": "Ge2–Ge4", "group": "GeH₃, which leaves", "length_ang": 4.312, "bond_order": 0, "charge": -0.39}, {"atoms": "Ge2–O1", "group": "OH", "length_ang": 1.823, "bond_order": 0.74, "charge": -0.85, "hydrogen_bonds_accepted": 1, "angle_from_the_leaving_atom": 47}, {"atoms": "Ge2–Ge3", "group": "GeH₃", "length_ang": 2.433, "bond_order": 0.95, "charge": 0.27, "angle_from_the_leaving_atom": 72}, {"atoms": "Ge2–O9", "group": "OH", "length_ang": 1.824, "bond_order": 0.74, "charge": -0.86, "hydrogen_bonds_accepted": 1, "angle_from_the_leaving_atom": 95}, {"atoms": "Ge2–H11", "group": "H", "length_ang": 1.538, "bond_order": 0.92, "charge": -0.1, "angle_from_the_leaving_atom": 148}], "imaginary_modes_counted_as_real_per_cm": ["14i"]}, {"point": "saddle 3", "what": "Between the two ends of its descents, H23 moves from O7 to Ge4.", "unstable_mode_per_cm": "1398i", "that_mode_mostly_changes": ["O7–H23", "Ge4–H23"], "free_energy_at_25_C_kJ_per_mol": {"ωB97M-V": 116.0, "PBE0-D3(BJ)": 107.0, "r²SCAN-D4": 91.5, "LC-ωPBE-D3(BJ)": 118.1, "ωB97M-V in C-PCM": 115.7}, "energy_without_thermal_terms_by_ωB97M-V_kJ_per_mol": 62.8, "centre": "Ge2", "centre's_charge": 1.01, "centre's_neighbours": [{"atoms": "Ge2–Ge4", "group": "GeH₄, which leaves", "length_ang": 4.192, "bond_order": 0, "charge": -0.08}, {"atoms": "Ge2–O1", "group": "OH", "length_ang": 1.84, "bond_order": 0.71, "charge": -0.87, "hydrogen_bonds_accepted": 1, "angle_from_the_leaving_atom": 127}, {"atoms": "Ge2–Ge3", "group": "GeH₃", "length_ang": 2.441, "bond_order": 0.94, "charge": 0.23, "angle_from_the_leaving_atom": 70}, {"atoms": "Ge2–O7", "group": "O", "length_ang": 1.788, "bond_order": 0.83, "charge": -0.91, "hydrogen_bonds_accepted": 3, "angle_from_the_leaving_atom": 42}, {"atoms": "Ge2–H11", "group": "H", "length_ang": 1.543, "bond_order": 0.91, "charge": -0.11, "angle_from_the_leaving_atom": 126}], "other_changing_bonds": [{"atoms": "Ge4–H23", "length_ang": 1.794, "bond_order": 0.6}, {"atoms": "O7–H23", "length_ang": 1.304, "bond_order": 0.34}], "other_imaginary_modes_counted_as_real_per_cm": ["18i"]}, {"point": "the products' complex", "molecules": "Ge₂H₆O₂ + GeH₄ + NH₃ + 3 H₂O", "free_energy_at_25_C_kJ_per_mol": {"ωB97M-V": 13.8, "PBE0-D3(BJ)": 24.6, "r²SCAN-D4": 14.5, "LC-ωPBE-D3(BJ)": 13.0, "ωB97M-V in C-PCM": 20.0}, "energy_without_thermal_terms_by_ωB97M-V_kJ_per_mol": -32.7, "centre": "Ge2", "centre's_charge": 1.02, "centre's_neighbours": [{"atoms": "Ge2–Ge4", "group": "GeH₄, which leaves", "length_ang": 4.141, "bond_order": 0, "charge": 0.38}, {"atoms": "Ge2–O1", "group": "OH", "length_ang": 1.82, "bond_order": 0.73, "charge": -0.84, "hydrogen_bonds_accepted": 2}, {"atoms": "Ge2–Ge3", "group": "GeH₃", "length_ang": 2.435, "bond_order": 0.94, "charge": 0.25}, {"atoms": "Ge2–O7", "group": "OH", "length_ang": 1.814, "bond_order": 0.77, "charge": -0.91, "hydrogen_bonds_accepted": 0}, {"atoms": "Ge2–H11", "group": "H", "length_ang": 1.537, "bond_order": 0.92, "charge": -0.1}]}], "barrier": {"at_25_C_kJ_per_mol": {"ωB97M-V": 116.0, "PBE0-D3(BJ)": 107.0, "r²SCAN-D4": 97.9, "LC-ωPBE-D3(BJ)": 118.1, "ωB97M-V in C-PCM": 115.7}, "range_over_the_methods_kJ_per_mol": 20.2, "that_range_as_percent_of_ωB97M-V's_barrier": 17, "by_ωB97M-V_it_runs": "from the separate reactants to saddle 3", "its_parts_by_ωB97M-V_kJ_per_mol": {"energy_in_a_vacuum": 73.5, "the_continuum": -10.8, "zero_point_energy": -3.8, "thermal_enthalpy": -2.4, "minus_T_times_entropy": 59.4}, "the_same_rise_by_the_structures'_B3LYP-D4_kJ_per_mol": 114.4}, "rates": [{"celsius": 25, "barrier_by_ωB97M-V_kJ_per_mol": 116.0, "log10_of_the_rate_per_second_with_1_mol_per_L_of_etchant": {"ωB97M-V": -7.5, "PBE0-D3(BJ)": -6.0, "r²SCAN-D4": -4.4, "LC-ωPBE-D3(BJ)": -7.9, "ωB97M-V in C-PCM": -7.5}, "log10_of_the_dilute_rate_constant_from_the_separate_reactants_by_ωB97M-V_L_per_mol_s": -7.5}, {"celsius": 80, "barrier_by_ωB97M-V_kJ_per_mol": 127.3, "log10_of_the_rate_per_second_with_1_mol_per_L_of_etchant": {"ωB97M-V": -6.0, "PBE0-D3(BJ)": -4.6, "r²SCAN-D4": -3.2, "LC-ωPBE-D3(BJ)": -6.3, "ωB97M-V in C-PCM": -5.9}}], "net_reaction": {"about": "That bond's reaction with the neutral reagent, between separate molecules in the continuum with no explicit water, each at 1 mol/L but for water, which is pure. Against eight measured equilibria, ωB97M-V's net reactions are 28 kJ/mol (109%) too favourable for the four in which HF replaces a borate's OH, and 6 (47%) off on average for the rest.", "smiles": "O + [OH][GeH]([GeH3])[GeH3] >> [GeH4] + [OH][GeH]([OH])[GeH3]", "free_energy_at_25_C_kJ_per_mol": {"ωB97M-V": -18.9, "PBE0-D3(BJ)": -6.4, "r²SCAN-D4": -17.4, "LC-ωPBE-D3(BJ)": -14.8, "CCSD(T)": -12.7, "ωB97M-V in C-PCM": -18.7}, "energy_without_thermal_terms_by_ωB97M-V_kJ_per_mol": -0.6}, "other_saddles_or_held_points": {"about": "These are the structures' own B3LYP-D4 energies, with no thermal terms, above the reactants' complex. None is on the paths above.", "list": [{"between": ["the reactants' complex", "intermediate 2"], "is_a_saddle": true, "energy_kJ_per_mol": 88.4, "changing_bonds_ang": ["Ge–Ge 3.50"]}]}, "starts_in_the_search": 9830, "series": ["Ge(GeH₃)–GeH₃, with H or OH on the centre, in which what changes is the number of OH groups on the centre", "GeH(GeH₃)(OH)–GeH₃ with each etchant"], "structures_ang": {"the separate cluster": ["O 2.057 -0.289 0.924", "Ge 0.764 0.193 -0.300", "Ge -0.419 -1.825 -1.007", "Ge -0.672 1.883 0.724", "H 1.656 -0.690 1.712", "H 1.636 0.779 -1.431", "H -1.472 -1.474 -2.078", "H 0.562 -2.861 -1.594", "H -1.140 -2.458 0.201", "H -1.389 1.284 1.951", "H 0.155 3.101 1.184", "H -1.737 2.357 -0.285"], "the reactants' complex": ["O -0.087 0.225 1.009", "Ge -0.438 -1.495 0.456", "Ge 1.386 -2.072 -1.055", "Ge -2.675 -1.516 -0.522", "O 0.642 1.876 -1.046", "N -2.203 1.262 2.335", "O 2.464 0.540 1.848", "O -0.655 0.973 -3.285", "O 3.363 1.240 -0.658", "H 0.314 1.305 -0.307", "H -0.397 -2.366 1.737", "H 1.359 -1.186 -2.312", "H 2.747 -1.905 -0.352", "H 1.229 -3.546 -1.482", "H -3.736 -1.172 0.544", "H -2.989 -2.912 -1.098", "H -2.780 -0.481 -1.659", "H -0.867 0.620 1.528", "H 1.611 1.706 -1.045", "H -2.664 0.561 2.920", "H -2.907 1.598 1.673", "H -1.973 2.050 2.946", "H 1.499 0.452 1.624", "H 2.514 1.278 2.474", "H -0.166 1.284 -2.482", "H -1.269 0.305 -2.944", "H 3.555 0.404 -1.111", "H 3.123 0.973 0.264"], "saddle 1": ["O -1.027 -1.504 -1.116", "Ge -0.526 -0.380 0.464", "Ge -2.219 -1.222 1.995", "Ge 1.762 -1.199 0.652", "O -0.014 1.159 2.002", "N 1.614 2.649 0.805", "O 1.687 1.825 -2.052", "O -3.648 -1.049 -1.577", "O 0.781 -0.646 -2.894", "H -0.904 -2.447 -0.925", "H -0.840 0.876 -0.364", "H -3.453 -0.291 2.020", "H -1.666 -1.308 3.434", "H -2.699 -2.630 1.579", "H 1.954 -2.521 -0.126", "H 2.783 -0.176 0.114", "H 2.108 -1.462 2.135", "H 0.408 0.768 2.782", "H 0.835 1.929 1.432", "H 1.626 2.375 -0.193", "H 1.345 3.634 0.869", "H 2.565 2.559 1.172", "H 1.244 2.458 -2.636", "H 1.345 0.940 -2.335", "H -4.006 -0.816 -0.707", "H -2.684 -1.234 -1.407", "H 1.524 -1.268 -2.862", "H 0.104 -1.021 -2.262"], "intermediate 1": ["O -1.042 -1.470 -1.062", "Ge -0.521 -0.292 0.597", "Ge -2.250 -1.321 1.971", "Ge 1.739 -1.213 0.657", "O -0.043 1.130 2.004", "N 1.719 2.659 0.709", "O 1.660 1.865 -2.026", "O -3.613 -0.967 -1.561", "O 0.741 -0.596 -2.799", "H -0.916 -2.412 -0.871", "H -0.879 0.892 -0.319", "H -3.634 -0.684 1.700", "H -1.954 -1.162 3.480", "H -2.376 -2.832 1.668", "H 1.865 -2.541 -0.124", "H 2.776 -0.226 0.073", "H 2.159 -1.486 2.122", "H 0.313 0.724 2.809", "H 1.030 2.062 1.292", "H 1.676 2.366 -0.294", "H 1.480 3.652 0.785", "H 2.674 2.524 1.056", "H 1.182 2.490 -2.591", "H 1.309 0.972 -2.279", "H -3.993 -0.767 -0.693", "H -2.651 -1.174 -1.369", "H 1.485 -1.216 -2.776", "H 0.062 -0.979 -2.158"], "saddle 2": ["O -0.134 1.113 0.314", "Ge 0.774 -0.482 0.606", "Ge 2.063 -1.265 -1.296", "Ge 3.232 1.529 0.859", "O -0.737 -1.564 0.462", "N -1.806 -1.459 -2.038", "O -2.315 1.603 1.869", "O -1.045 1.245 -2.279", "O -2.629 -1.050 2.448", "H -1.500 1.477 1.319", "H 1.150 -0.650 2.087", "H 1.423 -2.530 -1.913", "H 2.083 -0.145 -2.351", "H 3.501 -1.581 -0.852", "H 4.360 0.718 1.643", "H 4.201 2.120 -0.262", "H 3.273 2.815 1.806", "H -1.385 -1.418 1.192", "H -1.454 -1.591 -1.045", "H -1.583 -0.473 -2.308", "H -2.817 -1.619 -2.089", "H -1.330 -2.111 -2.670", "H 0.527 1.823 0.401", "H -2.038 2.168 2.606", "H -0.691 1.252 -1.355", "H -0.268 1.379 -2.843", "H -2.565 -0.066 2.352", "H -2.290 -1.240 3.336"], "intermediate 2": ["O 1.508 1.026 0.209", "Ge 1.626 0.242 -1.433", "Ge 2.517 -2.018 -1.301", "Ge 0.773 -1.290 2.506", "O -1.389 2.464 -2.107", "N -1.719 -1.286 -0.239", "O -2.238 0.676 1.735", "O -0.656 2.593 0.528", "O -0.082 0.052 -2.042", "H 1.379 0.338 0.926", "H 2.306 1.322 -2.292", "H 1.392 -2.961 -0.848", "H 3.678 -2.054 -0.294", "H 3.022 -2.442 -2.693", "H -0.019 -2.548 1.900", "H -0.471 -0.807 3.408", "H 1.463 -2.124 3.682", "H -1.160 2.662 -1.167", "H -0.942 3.150 -2.627", "H -2.540 -1.708 -0.682", "H -2.012 -0.569 0.467", "H -1.179 -2.013 0.248", "H -1.680 0.281 2.430", "H -1.696 1.419 1.374", "H -0.430 3.413 0.993", "H 0.194 2.079 0.443", "H -1.110 -0.823 -0.963", "H -0.533 0.926 -2.162"], "saddle 3": ["O -1.897 -0.589 0.919", "Ge -0.173 -0.450 1.547", "Ge 0.855 -2.662 1.458", "Ge 3.353 -0.286 -0.713", "O -1.613 -1.832 -1.553", "N -2.749 1.919 0.070", "O 0.666 0.702 0.468", "O -0.340 0.537 -2.032", "O -0.260 3.176 0.435", "H -1.900 -1.110 0.080", "H -0.390 0.194 2.932", "H 0.783 -3.198 0.015", "H 0.097 -3.632 2.386", "H 2.329 -2.594 1.898", "H 3.266 -1.571 -1.616", "H 4.516 -0.699 0.260", "H 4.120 0.691 -1.681", "H -0.931 -2.505 -1.401", "H -1.112 -1.024 -1.834", "H -1.897 2.517 0.206", "H -2.514 0.943 0.392", "H -3.534 2.293 0.612", "H 1.813 0.287 0.009", "H 0.431 0.508 -2.618", "H -3.004 1.903 -0.923", "H 0.042 0.628 -1.113", "H 0.166 2.267 0.497", "H -0.123 3.586 1.301"], "the products' complex": ["O 0.091 0.102 -0.582", "Ge -0.954 -1.010 0.410", "Ge -1.684 0.303 2.327", "Ge 3.040 -1.213 1.487", "O 1.273 2.206 0.723", "N 1.808 -1.149 -2.222", "O -2.353 -1.480 -0.645", "O -3.790 0.867 -1.058", "O -1.416 2.089 -1.665", "H 0.730 -0.383 -1.216", "H -0.201 -2.335 0.608", "H -2.103 1.700 1.838", "H -2.886 -0.391 2.993", "H -0.538 0.434 3.344", "H 2.729 -2.408 0.570", "H 3.508 -0.020 0.636", "H 1.777 -0.822 2.270", "H 0.879 1.419 0.276", "H 2.062 1.861 1.165", "H 2.759 -0.800 -2.078", "H -2.942 -0.704 -0.807", "H 1.836 -2.155 -2.038", "H 4.156 -1.603 2.473", "H -4.346 0.868 -1.852", "H 1.597 -1.035 -3.216", "H -2.986 1.391 -1.305", "H -0.819 1.387 -1.297", "H -1.227 2.879 -1.137"]}, "run_times": ["search by a learned potential (OrbMol-v2) plus a model of solvation (28 atoms): 814 s on 32 vCPUs (AMD EPYC).", "convergence of saddles, with the descents to their ends, by B3LYP-D4 in C-PCM water, in PySCF, 5 runs (28 atoms): 284 to 1,736 s each on 8 vCPUs (AMD EPYC, Intel Xeon).", "relaxation of the lowest candidates by B3LYP-D4 in C-PCM water, in PySCF, 4 runs (28 atoms): 489 to 771 s each on 8 vCPUs (AMD EPYC, Intel Xeon).", "vibrations by B3LYP-D4 in C-PCM water, in PySCF, 7 runs (28 atoms): 734 to 1,246 s each on 32 vCPUs (AMD EPYC, Intel Xeon).", "search by a learned potential (OrbMol-v2) plus a model of solvation, 2 runs (12 to 16 atoms): 18 to 433 s each on 16 vCPUs (AMD EPYC).", "relaxation of the lowest candidates by B3LYP-D4 in C-PCM water, in PySCF, 5 runs (3 to 16 atoms): 17 to 159 s each on 4 vCPUs (AMD EPYC).", "vibrations by B3LYP-D4 in C-PCM water, in PySCF (12 atoms): 214 s on 16 vCPUs (AMD EPYC).", "vibrations by B3LYP-D4 in C-PCM water, in PySCF, 4 runs (3 to 16 atoms): 7 to 267 s each on 4 vCPUs (AMD EPYC).", "search by a learned potential (OrbMol-v2) plus a model of solvation, 3 runs (3 to 10 atoms): 10 to 240 s each on 4 vCPUs (AMD EPYC).", "def2-TZVPD single points in PySCF, in four functionals in SMD water, and in ωB97M-V also in C-PCM and a vacuum, 12 runs (3 to 28 atoms): 18 to 1,770 s each on 4 vCPUs (AMD EPYC, Intel Xeon)."]}